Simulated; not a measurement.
{"formula": "Sr2VMoO6", "space_group": "Cmme", "property": "effective masses", "method": {"name": "r²SCAN+U without spin–orbit coupling or phonons, as the bare bands' conductivity masses, averaged over each edge's carriers at 300 K", "program": "Our DFT code and BoltzTraP2 26.3.1", "known_error": "We have no test on magnets, whose masses depend strongly on the functional and the U."}, "notes": ["A carrier's mass is the harmonic mean over directions.", "The distance to the next band is the least at one k-point, among the states within 0.1 eV of the edge.", "The moments are held in their order, which a real crystal may have lost at 300 K. Another order, even of nearly the same energy, can halve or double a heavy mass.", "These masses can depend strongly on the U, and with the same U two codes differed by a quarter in one of our tests. Real carriers in such a crystal may hop as small polarons, which are left out.", "The remaining notes are on the crystal's structure and ground state.", "In r²SCAN+U, our DFT code puts Mo₂O₃, of which our lists have no measured sample, 0.2 eV per Mo below a mixture of Mo and MoO₂, with the metal at its fitted energy. VASP, whose U acts on other orbitals, puts it 0.1 eV above. So the energy of a reaction in which trivalent Mo changes its valence is unsure by a few tenths of an eV per Mo, which can bear on the energy above the hull.", "The gap in r²SCAN+U may be too narrow, but a U on Mo or W can also open a gap in a crystal that is really a metal.", "r²SCAN+U can choose the wrong magnetic order, or give one to a crystal that really has none.", "A U can give moments to a compound with one d electron that really has none, as it does the metal SrVO₃, and VO₂, whose ions really pair.", "With a U, an order of the d orbitals can distort a crystal far more than it really does."], "caution": "Some of these results are doubtful; see the notes after them.", "structure": {"cell": {"a": 7.884, "b": 7.928, "c": 7.79}, "sites": [["Sr", "8n", 0.2499, 0.25, 0.2309], ["V", "4c", 0, 0, 0], ["Mo", "4d", 0, 0, 0.5], ["O", "4a", 0.25, 0, 0], ["O", "4b", 0.25, 0, 0.5], ["O", "4g", 0, 0.25, 0.5328], ["O", "4g", 0, 0.25, 0.9793], ["O", "8m", 0, 0.0237, 0.2395]], "relaxed_in": "r²SCAN+U (U = 1 eV on V and 2.7 eV on Mo)", "starting_structure": "a calculated one from the Materials Project"}, "values": {"electron_mass_mₑ": 0.62, "electron_masses_by_direction_mₑ": {"along a": 0.24, "along b": 2.8, "along c": 3.3}, "electron_density_of_states_mass_mₑ": 2.2, "effective_density_of_conduction_states_at_300_K_per_cm3": 8.2e+19, "distance_to_the_next_conduction_band_of_its_spin_eV": 0.0, "hole_mass_mₑ": 2.7, "hole_masses_by_direction_mₑ": {"along a": 1.1, "along c": 5.1, "along b": 17}, "hole_density_of_states_mass_mₑ": 3.7, "effective_density_of_valence_states_at_300_K_per_cm3": 1.8e+20, "distance_to_the_next_valence_band_of_its_spin_eV": 0.42}, "ground_state": {"method": "r²SCAN+U", "program": "our DFT code", "energy_above_hull_meV_per_atom": 19, "magnetic_order": "antiferromagnetic"}, "notes_on_the_results": {"notes": ["The gap of these bands, 0.35 eV, is well under HSE06's, 0.70, but HSE06 can overstate the gaps of such compounds, so either may be the nearer.", "The real crystal may be a metal, without these band edges.", "The magnetic cell is twice as large as the crystal's primitive cell. That folds the bands, so the next band can be the same one, brought from another wavevector.", "A check of the slopes at some points suggests that the interpolation makes the electrons about 8% too light.", "The remaining notes are on the crystal's structure and ground state.", "The crystal's relaxation began in space group Pmna with 20 atoms in the primitive cell, and didn't keep that symmetry.", "Another structure of this formula, one built by analogy with a form of Sr₂MnMoO₆, in space group I4/m, lies 12 meV per atom below the crystal.", "The lowest calculated mixture of competing phases rests on the fitted energy of Mo, with which that metal's compounds are usually off by 0.1 eV for each of its atoms, and seldom by over 0.3. Alloys and other metal-rich compounds of Mo are left out in r²SCAN+U, and one of them might lower the mixture."]}, "run_times": {"this_property": ["Our DFT code, r²SCAN+U single point with band energies, 7 runs (40 atoms, 96 k-points, spin-polarised): from 36 s (bands at 1 k-point) to 6.3 min (bands at 320 k-points) on 16 vCPUs (AMD EPYC), summing to 25 min.", "BoltzTraP2, band interpolation and Boltzmann transport (40 atoms, 20 bands, 764 irreducible k-points): 18 s on 4 vCPUs (AMD EPYC).", "Together these used 6.7 vCPU-hours."]}}